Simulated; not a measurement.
{"formula": "In2O3", "space_group": "R-3c", "property": "point defect", "of": {"defect": "interstitial Li"}, "method": {"name": "HSE06 supercell at one k-point, with the atoms held where r²SCAN left them after a search in PBEsol, and corrected for its size", "program": "VASP 6.6.1, with our DFT code for the band gap and the permittivities, and pydefect 0.10.1 for the correction", "known_error": "This sort of defect wasn't checked systematically, but donors' levels deeper than 0.1 eV were 0.3 eV from measured ones on average, and anion vacancies' 0.5 eV."}, "notes": ["Charges from +1 to −1 were calculated, in a supercell of 60 atoms whose images lie 9.7 Å apart. There, at one mean-value k-point, away from Γ, VASP relaxed six defect structures with PBEsol, and then, with r²SCAN, the best at each charge that the defect held. A relaxation stops, often at its first step in the second functional, once it is predicted to gain under 4 meV more in the first or 8 meV in the second, and that gain is counted. One that runs out of steps may have up to 50 meV left. The size correction (after Kumagai and Oba) uses a static permittivity of 11.1 to 14.0 by axis.", "Only the nearest neighbours are listed, so longer bonds may be left out.", "The remaining notes are on the crystal's structure and ground state.", "The measured crystal that matches it was made under high pressure, and may be only metastable at normal pressure.", "A real form can lie above another if it is made at high pressure or temperature. DFT can also misrank two forms, as r²SCAN puts rutile above anatase, and hcp Co above bcc.", "The gap of an oxide of Zn, Cd, In or tetravalent Sn in r²SCAN is often half the real one."], "caution": "Some of these results are doubtful; see the notes after them.", "structure": {"cell": {"a": 5.508, "c": 14.561}, "sites": [["In", "12c", 0, 0, 0.143], ["O", "18e", 0.2966, 0, 0.25]], "relaxed_in": "r²SCAN", "starting_structure": "a measured one from the Crystallography Open Database"}, "values": {"host_band_gap_eV": 2.74, "stable_charges": [1, 0], "transition_levels": [{"charges": "+1/0", "above_valence_band_eV": 2.72, "below_conduction_band_eV": 0.02, "kind": "shallow donor"}]}, "ground_state": {"method": "r²SCAN", "program": "our DFT code", "energy_above_hull_meV_per_atom": 21, "magnetic_order": "none"}, "notes_on_the_results": {"notes": ["VASP then ran HSE06 on two of the defect's structures and on the perfect cell, with the atoms held. Those are the states that were stable in r²SCAN or might become so, and the hybrid hasn't tested any other charge. The valence-band top is the perfect cell's highest level, moved by r²SCAN's step from its k-point to the true top, and the gap of 2.7 eV is HSE06's by our DFT code.", "As the Fermi level rises through the gap, the defect's charge goes from +1 to 0. (+1/0) is shallow: no deeper state of its electron was found, and a hydrogen-like model with a calculated band mass of 0.2 free-electron masses binds it by roughly 0.018 eV. No negative state was found to be stable in the gap.", "Counting from the valence-band top, the study from r²SCAN's energies, in the same gap, has (+1/0) shallow, about 0.018 eV from the conduction-band bottom by a hydrogen-like model.", "At a charge of +1, it has 6 O at 2.04 to 2.33 Å and 2 In at 2.37 Å.", "In HSE06 some of the charge is in a band at a charge of 0, so that state is left out.", "These further numbers aren't settled. A state at a charge of 0 isn't counted, since some of the charge is in a band. If it is counted, then by HSE06's own states, at +1 and 0, (+1/0) lies 1.11 eV inside the conduction band. The energy of so spread an electron depends on the cell. At its one k-point, the perfect crystal's lowest empty level lies 1.41 eV above the conduction-band bottom, and the electron gains up to 0.17 eV by exchange with itself.", "A shallow level's depth isn't the hybrid's own, since the model takes its mass and permittivity from the study in r²SCAN. HSE06 often makes so wide a gap too narrow, by a few tenths of an eV or, in the widest, by over 2 eV, so levels may lie further from one edge or both than is given, and one just inside the true gap may be missed.", "The remaining notes are on the crystal's structure and ground state.", "The crystal lies 21 meV per atom above another structure of this formula, a measured one (COD 2310009) in space group Ia-3."]}, "run_times": {"this_property": ["Our DFT code, r²SCAN single point (10 atoms, 4×4×4 k-mesh): 6 s on 4 vCPUs (Intel Xeon Platinum 8488C).", "Our DFT code, HSE06 single point with band energies, 2 runs (10 atoms, 4×4×4 k-mesh, bands at 1 k-point): 9 to 13 s each on 16 vCPUs (AMD EPYC).", "Our DFT code, r²SCAN single point with band energies (10 atoms, 196 k-points, bands at 4 k-points): 11 s on 4 vCPUs (Intel Xeon).", "Our DFT code, r²SCAN DFPT Γ-point phonons, permittivity and Born charges with their ground state (10 atoms, 5×5×5 k-mesh, further k-points of its own for the field's response): 52 s on 4 vCPUs (Intel Xeon 6975P-C).", "pydefect, finite-size charge corrections, 7 runs: 2 to 3 s each on 4 vCPUs, summing to 16 s.", "Its runs, timed or not, include those on the perfect crystal, and the semilocal search for the defect's structures."]}}